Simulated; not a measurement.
{"what": "the O 1s XPS line, atom by atom", "series": ["the O 1s line in this stack, by the atom's bonds and depth, with typical atoms of the commonest and the most unlike bondings", "the O 1s line of O in each bonding at an interface, from that of the amorphous SiO₂ there, by the stack"], "stack": "SiO₂ on Ge(001)", "model": "The clean cell has 201 atoms and is 11.4 × 11.4 Å in the plane. It repeats 17 Å of Ge and 12 Å of amorphous SiO₂, with no vacuum. In the plane the Ge has r²SCAN's lattice constant (a = 5.677 Å). The film is one small, fully bonded network of about 2.2 g/cm³, which stands in for the glass. The channel's atoms with one, two and three bonds to O number 2, 5 and 0 at interface 1, and 2, 6 and 0 at interface 2. The cell is one of 48 networks that were annealed by switching bonds under a model of springs, with four H atoms on chosen sorts of site. The learned potential PET-MAD relaxed the lowest, and r²SCAN chose among eight for a low energy, a clean gap, a small field in the channel and a usual density. The cell was aged until 47 anneals and pushes with PET-MAD proposed nothing that r²SCAN put 0.01 eV lower. r²SCAN then relaxed its atoms and its period. A real interface has many local structures, and this is only one.", "method": "XPS binding energies by ΔSCF in VASP 6.6.1, with plane waves to 420 eV and PAW potentials, in the screened hybrid HSE06, the meta-GGA r²SCAN and the GGA PBEsol, each self-consistent. A binding energy is the total energy with one core electron taken from one atom, less the ground state's, with the atoms held. The valence electrons relax about the hole. The hole is spherical and has no spin, and the other core electrons are frozen, so there are no multiplets, spin–orbit splittings, satellites or widths. The structures were relaxed beforehand in our DFT code's HSE06. The runs have the one k-point (¼, ¼, ¼). The electron leaves the cell, and the hole's periodic images are removed by this study's own solution of Komsa and Pasquarello's model, with the layers' calculated optical permittivities. That leaves a lone hole at its nearest interface, with the thick layer on each side going on for ever, and with any layer of under 8.5 Å between them as it is. No layer has free carriers. The PAW files are Ge_d_GW, H, O and Si_GW. VASP's warning from BRMIX comes once, as a charged cell's run starts from neutral atoms' densities, and is harmless there. Where mixing didn't settle, a run went on by direct minimisation, and any error from FEXCP is that first try's.", "known_errors": "Against measurements, this study's HSE06 values (r²SCAN's at metals) were off on average by 0.32 eV (28.4%) in 55 shifts of atoms at interfaces or defects (with the right sign in 50 of the 51 of 0.3 eV or more), 0.33 eV (12.1%) in 16 shifts between layers (with the right sign in 16 of the 16 of 0.3 eV or more) and 0.42 eV (42% of a typical shift of 1 eV) in 38 lines counted from another element's or from a metal's Fermi level. Our marks are 25% with nine right signs in ten for each of the first two groups, and 0.5 eV for the third. By those, the first misses. Without GeO₂'s values, whose miss led us to change Ge's PAW file, the first group was 0.29 eV (26.6%) off, and the first misses. 49 more measured values have no calculated one. A measured peak's assignment to a bonding is itself often inferred, and some were measured on another shell, as Ga's and Ge's 3d. Of the shifts in the first two groups, O's 12 were 0.50 eV (32.1%) off. As a test of the frozen core, HSE06's shifts between gas molecules were set against all-electron ΔSCF in PySCF: O 1s was, on average over 15 shifts, 0.02 eV (1%) off. In r²SCAN, a cell of twice the area moved six shifts in three clean stacks by up to 0.04 eV (4% of a shift of 1 eV), and a 4 × 4 mesh of k-points by up to 0.01. A shift between two layers includes this model's interface dipole. Its error can only be judged from the band offsets, which have the functional's own error too.", "conventions": "A shift is positive where the binding energy is higher, and counts from a layer's mean line in the clean stack: O 1s from that of the amorphous SiO₂. A mean line is that of the layer's regular inner atoms, with their mean initial state and the mean screening of up to three of them. A shift's initial-state part is that of the core's Kohn–Sham level in the ground state, and its final-state part is the rest, which comes from how the hole is screened. Each binding energy is calculated as a difference from the same line in a gas, and put on an absolute scale by the measured O 1s at 539.9 eV in H₂O (as given in Huang, J. Chem. Theory Comput., 20, 7990, 2024). A shift uses no measured value. The valence edge of Ge is its bulk's, at the layer's middle in the clean stack, in each functional's own bands, and a crystal's includes spin–orbit coupling. Its distance from this cell's last filled level is our DFT code's, with r²SCAN's for PBEsol. A measurement from the Fermi level is higher by that level's height over the edge. An IAO charge is an atom's charge in our DFT code's intrinsic atomic orbitals, in HSE06, without the hole. Atoms keep their numbers in the clean stack. A depth counts from the plane that divides two layers, which an interface's own atoms can lie on either side of. Both interfaces are Ge(001) under SiO₂.", "mean_lines": [{"line": "O 1s", "layer": "amorphous SiO₂", "inner_atoms": 32, "of_which_a_hole_counts_in_the_mean": 3, "shift_eV": "the zero", "O 1s binding energy from the valence edge of Ge, eV": {"HSE06": 532.1, "r²SCAN": 532.36, "PBEsol": 532.53}, "standard_deviation_of_their_initial_state_shifts_in_PBEsol_eV": 0.13, "slope_of_the_layer's_initial_state_shifts_along_z_in_PBEsol_eV_per_nm": 0.31, "part of the line that is screening by the other layers, in the continuum model, eV": -0.25}], "atoms_with_a_hole": [{"atom": "O136", "place": "1.1 Å into the amorphous SiO₂ from interface 1", "bonds_angstrom": {"Si109": 1.612, "Si112": 1.626}, "bond_angles_degrees": [131], "iao_charge": -0.95, "O 1s shift, eV": {"HSE06": -0.53, "r²SCAN": -0.56, "PBEsol": -0.58}, "parts_of_PBEsol's_shift_eV": {"initial_state": -0.07, "final_state": -0.51}}, {"atom": "O153", "place": "5.0 Å into the amorphous SiO₂ from interface 1", "bonds_angstrom": {"Si103": 1.625, "Si111": 1.625}, "bond_angles_degrees": [127], "iao_charge": -0.93, "O 1s shift, eV": {"HSE06": -0.03, "r²SCAN": -0.04, "PBEsol": -0.05}, "parts_of_PBEsol's_shift_eV": {"initial_state": 0.0, "final_state": -0.05}}, {"atom": "O159", "place": "5.7 Å into the amorphous SiO₂ from interface 1", "bonds_angstrom": {"Si121": 1.605, "Si105": 1.613}, "bond_angles_degrees": [123], "iao_charge": -0.91, "O 1s shift, eV": {"HSE06": -0.04, "r²SCAN": -0.05, "PBEsol": -0.06}, "parts_of_PBEsol's_shift_eV": {"initial_state": -0.14, "final_state": 0.08}}, {"atom": "O182", "place": "5.1 Å into the amorphous SiO₂ from interface 2", "bonds_angstrom": {"Si104": 1.618, "Si111": 1.628}, "bond_angles_degrees": [142], "iao_charge": -0.92, "O 1s shift, eV": {"HSE06": 0.12, "r²SCAN": 0.11, "PBEsol": 0.1}, "parts_of_PBEsol's_shift_eV": {"initial_state": 0.13, "final_state": -0.03}}, {"atom": "O148", "place": "0.4 Å into the amorphous SiO₂ from interface 2", "bonds_angstrom": {"Si122": 1.598, "Ge5": 1.76}, "bond_angles_degrees": [149], "iao_charge": -0.87, "O 1s shift, eV": {"HSE06": -1.16, "r²SCAN": -1.18, "PBEsol": -1.15}, "parts_of_PBEsol's_shift_eV": {"initial_state": 0.0, "final_state": -1.15}}, {"atom": "O155", "place": "0.4 Å into the Ge from interface 2", "bonds_angstrom": {"Ge3": 1.764, "Ge6": 1.765}, "bond_angles_degrees": [137], "iao_charge": -0.81, "O 1s shift, eV": {"HSE06": -2.0, "r²SCAN": -2.03, "PBEsol": -1.96}, "parts_of_PBEsol's_shift_eV": {"initial_state": 0.07, "final_state": -2.03}}], "agreement_of_the_functionals_on_those_shifts": {"margin": 0.1, "all methods": {"on_each_atom's_sign": {"agree": 3, "disagree": 0, "too_close_to_tell": 3}, "on_each_pair's_order": {"agree": 14, "disagree": 0, "too_close_to_tell": 1}}, "r²SCAN against HSE06": {"on_each_atom's_sign": {"agree": 4, "disagree": 0, "too_close_to_tell": 2}, "on_each_pair's_order": {"agree": 14, "disagree": 0, "too_close_to_tell": 1}, "mean_difference": -0.0183, "mean_absolute_difference_as_percent_of_the_mean_size": 2.8, "mean_absolute_difference_in_changes_between_atoms_as_percent_of_their_mean_size": 1.2}, "PBEsol against HSE06": {"on_each_atom's_sign": {"agree": 3, "disagree": 0, "too_close_to_tell": 3}, "on_each_pair's_order": {"agree": 14, "disagree": 0, "too_close_to_tell": 1}, "mean_difference": -0.01, "mean_absolute_difference_as_percent_of_the_mean_size": 4.1, "mean_absolute_difference_in_changes_between_atoms_as_percent_of_their_mean_size": 3.7}}, "PBEsol's initial-state shifts of all the O atoms, with no hole": [{"layer": "amorphous SiO₂", "bonded_to": "two Ge", "atoms": 4, "mean_eV": 0.06, "range_eV": [-0.04, 0.12]}, {"layer": "amorphous SiO₂", "bonded_to": "one Ge and one Si", "atoms": 16, "mean_eV": 0.02, "range_eV": [-0.17, 0.26]}, {"layer": "amorphous SiO₂", "bonded_to": "two Si", "atoms": 51, "mean_eV": -0.01, "range_eV": [-0.36, 0.24]}], "median minutes for one hole on 32 CPUs, with each functional starting from the last one's orbitals": {"PBEsol": 6.5, "r²SCAN": 7.6, "HSE06": 44.4}, "run_times": ["single points of the ground state in VASP, in PBEsol, then r²SCAN, then HSE06 (201 atoms): 5,835 s on 32 vCPUs (AMD EPYC).", "single points with a core hole in VASP, in PBEsol, then r²SCAN, then HSE06, 6 runs (201 atoms): 2,534 to 3,959 s each on 32 vCPUs (AMD EPYC)."]}